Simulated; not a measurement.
{"title": "Sn in place of Ga, by its depth in GaAs(111)A-2×2", "sort": "surface segregation", "process": "epitaxy on GaAs from the vapour, or its doping, pretreatment or contamination", "equation": "Sn (deep) + Ga (shallow) → Sn (shallow) + Ga (deep)", "surface": "GaAs(111)A-2×2: one Ga vacancy in each 2×2 unit. It is clean.", "series": [{"series": "surface segregation, as the dopant changes (its sublattice: cation sites; crystal: GaAs; face: (111)A-2×2; cover: none)", "what_changes": "the dopant", "here": "Sn"}, {"series": "surface segregation, as the face changes (dopant: Sn; its sublattice: cation sites; crystal: GaAs; cover: none)", "what_changes": "the face", "here": "(111)A-2×2"}], "method": {"slab": "The slab has 10 atomic layers, and was built at the bulk's r²SCAN+rVV10 lattice constants. Its lowest two layers are held, as is the underside's ending of H on three dangling bonds in four. The top's reconstruction and cover were chosen, and weren't tested against others. The dopant was relaxed from the lattice's sites, and from those with four neighbours in the lattice also with one bond stretched. No other form, such as an interstitial, was searched for. For this record DFT relaxed all but the 33 held atoms of the slab's 126 (Ga₅₆SnAs₆₀H₉), in a periodic cell of 13.83 by 13.83 Å at 60° (1.66 nm²) that is 27.5 Å high.", "dft": "Plane-wave PAW DFT in our DFT code, with a cutoff of 510 eV (around which the plane waves fade out), a 2×2 mesh of k-points shifted from Γ by 0.5 and 0.5 of a step, Gaussian smearing of 0.02 eV and a dipole correction. Structures were converged on r²SCAN+rVV10's own forces, to 0.03 eV/Å unless a doubt says otherwise, by our optimiser, in which a learned potential only chooses the next point. Each energy is then a single point with a search for lower electronic states, magnetic ones included. The values in HSE06-D3(BJ), rev-vdW-DF2 and RPBE are such single points on r²SCAN+rVV10's structures, and not those methods' own minima or saddles. RPBE has no dispersion term, so can put a state that dispersion binds, as it does a large adsorbed molecule, far too high.", "search": "Each slab was relaxed by DFT from the built lattice, with no search for rebuilt forms, so a lower form may exist.", "warnings": "The optimiser's points go through the program's interface for dynamics, which can warn of a trajectory's energy whenever the search jumps to an unrelated structure. A real change of electronic state at a given structure shows against its single point, and is then listed as a doubt."}, "known_errors": ["This sort of step missed our check against measurements. Against 6 measured segregation enthalpies on Si(001) and Ge(001), r²SCAN+rVV10 was off by 0.29 eV on average (53% of their mean size), and too low in 4. On the same structures the error was 0.30 eV (53%) in HSE06-D3(BJ), 0.26 eV (47%) in rev-vdW-DF2, 0.28 eV (51%) in RPBE. Of 9 differences over 0.3 eV between those cases, r²SCAN+rVV10 had the right sign in 8, and was off by 0.39 eV (72%) on average. The references are all one laboratory's, from growth that may not have reached equilibrium, and no compound was checked.", "On our structures, mostly of non-metals, VASP's single points repeated 133 of r²SCAN+rVV10's barriers to 0.008 eV on average (1% of their mean size), and 159 reaction energies to 0.012 eV (1%). A finer k-mesh moved such values by under 0.01 eV on average (under 1%), and by 0.17 eV at most.", "Segregation energies can depend more on the k-mesh than that average, where the dopant gives a carrier. A dopant can also give its carrier to the surface's own states, and its energy then needn't have levelled off by the deep reference's layer.", "Energies are electronic ones, extrapolated to no smearing, with no zero-point, thermal or entropy terms and no spin–orbit coupling. They hold for this slab and coverage, and the slab's size wasn't varied for this case."], "values": [{"quantity": "segregation energy to the top atomic layer", "definition": "The neutral slab's energy with the Sn atom there, less that with it in the fifth atomic layer, so it's negative where the shallower site is favoured. There is one Sn atom to 166 Å² of the face, so neither state is the dilute bulk's. Where a layer has several such sites, the lowest counts.", "eV": {"r²SCAN+rVV10": -0.63, "HSE06-D3(BJ)": -0.46, "rev-vdW-DF2": -0.68, "RPBE": -0.79}, "agreement": "The slab's 3 methods with dispersion agree on the sign, and span 0.22 eV, or 35% of r²SCAN+rVV10's value. RPBE, without dispersion, has the same sign as r²SCAN+rVV10."}, {"quantity": "segregation energy to the third atomic layer", "definition": "As for the value before, at this site.", "eV": {"r²SCAN+rVV10": -0.2, "HSE06-D3(BJ)": -0.21, "rev-vdW-DF2": -0.09, "RPBE": -0.14}, "agreement": "The slab's 3 methods with dispersion agree on the sign, and span 0.12 eV, or 60% of r²SCAN+rVV10's value. RPBE, without dispersion, has the same sign as r²SCAN+rVV10."}], "notes": ["In HSE06-D3(BJ) the total moment of the state “Sn in the top atomic layer” and the state “Sn in the fifth atomic layer” doesn't fit the number of electrons, since levels are partly filled over the k-points. A state with a gap may lie lower in that method."], "states": {"about": "All of these are r²SCAN+rVV10's, unless a key names another method. An atom's number is its place in the cell, and a bonded neighbour is any atom within about 1.3 times the sum of the covalent radii, which at a saddle can be a mere contact. Atoms' moments are Hirshfeld's. A slab's gap and edges are those of the whole thin slab at its k-points, surface states and underside included, so they aren't the material's own. Those points omit Γ, so they can overstate even the slab's gap, and serve only to compare states. The dipole is the whole cell's, and is positive where its positive end is on top.", "each": [{"state": "Sn in the top atomic layer", "formula": "Ga₅₆SnAs₆₀H₉", "forms_relaxed_by_dft": 1, "bonded_neighbours_Å": {"Sn4": "As17 2.72, As13 2.74, As14 2.75"}, "bader_charges_e": {"Sn4": 0.55}, "gap_eV": {"r²SCAN+rVV10": 0.0, "HSE06-D3(BJ)": 0.0}, "dipole_e_Å": -0.07, "positions_Å": "Sn4 9.33 3.98 21.92; As13 10.25 1.74 20.63; As14 6.90 3.98 20.62; As17 10.26 6.19 20.63"}, {"state": "Sn in the third atomic layer", "formula": "Ga₅₆SnAs₆₀H₉", "forms_relaxed_by_dft": 4, "bonded_neighbours_Å": {"Sn25": "As37 2.63, As39 2.63, As35 2.69, As13 2.70"}, "bader_charges_e": {"Sn25": 0.72}, "moments_muB": {"cell": 1.0, "Ga4": 0.17, "As13": 0.13, "Sn25": 0.12}, "gap_eV": {"r²SCAN+rVV10": 0.41, "HSE06-D3(BJ)": 0.6}, "band_edges_from_the_vacuum_eV": {"r²SCAN+rVV10": {"highest_filled": -3.76, "lowest_empty": -3.35}, "HSE06-D3(BJ)": {"highest_filled": -3.7, "lowest_empty": -3.11}}, "dipole_e_Å": -0.05, "positions_Å": "As13 10.37 1.68 21.06; Sn25 10.28 2.14 18.40; As35 11.53 0.00 17.35; As37 7.92 1.96 17.25; As39 11.63 4.10 17.30"}, {"state": "Sn in the fifth atomic layer", "formula": "Ga₅₆SnAs₆₀H₉", "forms_relaxed_by_dft": 4, "bonded_neighbours_Å": {"Sn51": "As39 2.59, As63 2.60, As65 2.60, As61 2.60"}, "bader_charges_e": {"Sn51": 0.83}, "gap_eV": {"r²SCAN+rVV10": 0.0, "HSE06-D3(BJ)": 0.0}, "dipole_e_Å": -0.22, "positions_Å": "As39 11.53 4.00 17.51; Sn51 11.53 4.00 14.91; As61 12.74 1.89 14.00; As63 9.09 4.00 14.00; As65 12.74 6.11 14.00"}]}, "run_times": ["r²SCAN+rVV10 relaxation in our DFT code, with the learned potential PET-MAD choosing the steps, 9 runs (126 atoms): 2,726 to 8,450 s each on 32 vCPUs (AMD EPYC, Intel Xeon).", "r²SCAN+rVV10 single point in our DFT code, with a search for lower electronic states, 9 runs (126 atoms): 252 to 799 s each on 32 vCPUs (AMD EPYC, Intel Xeon).", "rev-vdW-DF2 single point in our DFT code, with a search for lower electronic states, 3 runs (126 atoms): 130 to 340 s each on 32 vCPUs (AMD EPYC, Intel Xeon).", "RPBE single point in our DFT code, with a search for lower electronic states, 3 runs (126 atoms): 138 to 369 s each on 32 vCPUs (AMD EPYC).", "HSE06-D3(BJ) single point in our DFT code, with a search for lower electronic states, 3 runs (126 atoms): 41 to 51 s each on one H100."]}